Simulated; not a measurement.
{"reaction": "Ni(Me-amd)2 → Ni(Me-amd) + Me-amd", "what": "Loss of Me-amd from bis(N,N'-dimethylacetamidinato)nickel as a radical, in the gas", "ligands": {"Me-amd": "N,N'-dimethylacetamidinato"}, "about": "Each species is calculated as one uncharged molecule in vacuum, in its lowest form found, whatever its form in a real solid, liquid or vapour. Molecules are chosen to fill series, and some have never been made.", "series": ["Loss of Me-amd from M(Me-amd)2 as a radical, in the gas", "Loss of X from NiX2 as a radical, in the gas"], "method": {"program": "The DFT code, in Gaussian basis sets, with all electrons and scalar relativity (X2C).", "structures": "Shapes, conformers and spins were searched with the learned potential OrbMol-v2. The lowest few of each spin were then relaxed in PBE0-D3(BJ), which also gave the harmonic vibrations. That used x2c-TZVPPall on C and H, and the energies' basis on other atoms.", "energies": "Single points on those structures, each with a search for lower electronic states, in x2c-TZVPPall (quadruple zeta from K on) with added diffuse functions, and with no counterpoise correction. Open shells are unrestricted, and so is a singlet where that lowers it. Each species has the spin that is lowest in ωB97M-V, which is the main method. ωB97M(2) is a double hybrid. Its second-order term can fail badly for a partly filled d shell, above all in the first row.", "CCSD(T)": "On restricted Hartree–Fock orbitals, in x2c-TZVPPall, plus MP2's change on going to x2c-QZVPPall with added diffuse functions. Hf to Hg instead have cc-pwCVTZ-PP and cc-pwCVQZ-PP, with core potentials. The valence is correlated, with any shells just under it, and the rest is frozen. It isn't extrapolated to a complete basis. Where CCSD(T)'s reference wasn't Hartree–Fock's lowest determinant, both runs of MP2 kept that reference, by maximum overlap. ", "thermal_terms": "An ideal gas at 1 bar, of rigid rotors with PBE0-D3(BJ)'s unscaled harmonic vibrations. The entropy of modes under about 100 cm⁻¹ is damped by Grimme's formula. Only one conformer counts, so entropies and free energies of floppy molecules are rough. All the methods share these terms, and the spin–orbit shift.", "charges_and_bond_orders": "Intrinsic charges and spin populations come from the DFT code's own form of intrinsic atomic orbitals, and bond orders are Wiberg–Mayer indices in similar orbitals.", "spin_orbit_coupling": "Only degenerate radicals' first-order lowering is counted, from their PBE0 orbitals, or for a free atom from the DFT code's built-in PBE atom."}, "check_against_measurements": "This reaction counts as unchecked, as the check had too few cases like it. On 30 measured transition metals' bond enthalpies (nearly all to F, Cl or methyl, and none of them to Zr or Hf), ωB97M-V is off by a mean of 18 kJ/mol (4.8%), and passes the marks that were set beforehand.", "check_of_the_search": "Of 139 random reactions that were searched again, with 2.5 times the effort and other random starts, 0 of 263 species and 2 of 32 saddles came out over 4 kJ/mol lower. The largest fall in a barrier was 41 kJ/mol (13%). The reaction enthalpies moved by a mean of 0.1 kJ/mol (0.04%). That leaves out 1 whose repeat hadn't ended.", "doubts": ["Some of these results are doubtful; see the notes after them."], "products_less_reactants": {"enthalpy_at_298_K_kJ_per_mol": {"ωB97M-V": 346.1, "PBE0-D3(BJ)": 343.9, "r²SCAN-D4": 368.8, "ωB97M(2)": 389.4, "CCSD(T)": 389.2}, "agreement": "The 5 values agree on its sign. They span 45 kJ/mol, or 13% of ωB97M-V's.", "its_parts_kJ_per_mol": {"ωB97M-V electronic energy": 359.3, "spin–orbit shift": 0.0, "PBE0-D3(BJ) zero-point energy": -13.2, "heating to 298 K": 0.0}, "PBE0-D3(BJ)_entropy_at_298_K_J_per_mol_K": 202, "ωB97M-V_Gibbs_energy_at_1_bar_kJ_per_mol": {"298 K": 286, "500 K": 241, "700 K": 197}, "D3(BJ)_dispersion's_part_of_PBE0's_value_kJ_per_mol": 15.8}, "the_broken_bond_in_PBE0-D3(BJ)": {"ligand": "Me-amd", "binds": "by 2 of its 2 possible donor atoms", "distances_Å": {"Ni–N": [1.902, 1.902]}, "sum_of_those_bonds'_orders": 0.82, "ligand's_intrinsic_charge_e": -0.44, "ligand's_Bader_charge_e": -0.47, "electronic_energy_to_part_the_unrelaxed_fragments_kJ_per_mol": 410, "their_relaxation_afterwards_kJ_per_mol": {"the rest": -14, "the ligand": -39}}, "ceilings_on_the_rate": {"method": "A rough ceiling, as no path was searched: the equilibrium constant, times the rate at which the two products would rejoin if every collision of hard spheres 5 Å across did so, and at most kT/h. A barrier to rejoining, a change of spin or the need to line up makes the real rate lower, perhaps by powers of ten. It's the forward rate alone, in the high-pressure limit, so a small molecule at a reactor's pressure can be far slower, and a surface far faster. The rates aren't checked against measurements, and an error of 10 kJ/mol changes one 8-fold at 300 °C. The methods share their entropies, whose error can be tenfold too, and isn't in the spread.", "200 °C": {"log10_of_the_rate_per_s": {"ωB97M-V": -17.6, "PBE0-D3(BJ)": -17.3, "r²SCAN-D4": -20.1, "ωB97M(2)": -22.4, "CCSD(T)": -22.3}, "spread_across_methods_in_powers_of_ten": 5.0, "in_ωB97M-V": {"set_by": "the products' parting", "ΔH_kJ_per_mol": 345, "log10_of_the_prefactor_of_exp(−ΔH/RT)_per_s": 20.5}}, "300 °C": {"log10_of_the_rate_per_s": {"ωB97M-V": -10.8, "PBE0-D3(BJ)": -10.6, "r²SCAN-D4": -12.9, "ωB97M(2)": -14.8, "CCSD(T)": -14.8}, "spread_across_methods_in_powers_of_ten": 4.1, "in_ωB97M-V": {"set_by": "the products' parting", "ΔH_kJ_per_mol": 344, "log10_of_the_prefactor_of_exp(−ΔH/RT)_per_s": 20.5}}, "400 °C": {"log10_of_the_rate_per_s": {"ωB97M-V": -6.1, "PBE0-D3(BJ)": -5.9, "r²SCAN-D4": -7.8, "ωB97M(2)": -9.4, "CCSD(T)": -9.4}, "spread_across_methods_in_powers_of_ten": 3.5, "in_ωB97M-V": {"set_by": "the products' parting", "ΔH_kJ_per_mol": 343, "log10_of_the_prefactor_of_exp(−ΔH/RT)_per_s": 20.5}}}, "species": [{"species": "Ni(Me-amd)2", "name": "bis(N,N'-dimethylacetamidinato)nickel", "formula": "C8H18N4Ni", "spin": "singlet", "spins_tried": ["singlet", "triplet"], "electronic_energies_of_other_low_spins_over_this_one_kJ_per_mol": {"triplet": {"ωB97M-V": 23.8, "PBE0-D3(BJ)": 21.7, "r²SCAN-D4": 34.2, "ωB97M(2)": 81.8}}, "starts_relaxed": {"by the learned potential": 66, "by DFT, until clearly higher": 4}, "in_PBE0-D3(BJ)": {"bonds_to_the_centre": [{"ligand": "Me-amd", "count": 2, "binds": "by 2 of its 2 possible donor atoms", "distances_Å": {"Ni–N": [1.902, 1.902]}, "sum_of_those_bonds'_orders": 0.82, "ligand's_intrinsic_charge_e": -0.44}], "angles_degrees": {"N–Ni–N": [69, 111, 180]}, "centre's_charge_e": {"intrinsic": 0.88, "Bader": 0.95}, "dipole_moment_D": 0.0, "highest_filled_level_eV": -4.96, "orbital_gap_eV": 4.73, "zero_point_energy_kJ_per_mol": 689.1, "entropy_at_298_K_J_per_mol_K": 563, "strongest_harmonic_infrared_bands_[cm⁻¹,km/mol]": [[1264, 162], [1437, 204], [1615, 740], [2986, 422], [3051, 163]], "atoms_Å": "Ni 0.000 0.000 0.000; C -2.892 -0.872 -0.752; N -1.568 -1.049 -0.241; C -1.268 -1.743 0.843; C -2.209 -2.622 1.597; N -0.012 -1.497 1.174; C 0.594 -1.875 2.412; H -3.460 -0.107 -0.206; H -2.840 -0.555 -1.795; H -3.474 -1.799 -0.724; H -1.675 -3.418 2.112; H -2.946 -3.068 0.930; H -2.748 -2.039 2.348; H 0.347 -1.189 3.234; H 0.304 -2.884 2.725; H 1.680 -1.872 2.302; C 2.891 0.873 0.753; N 1.568 1.049 0.242; C 1.268 1.743 -0.842; C 2.209 2.623 -1.596; N 0.012 1.497 -1.174; C -0.594 1.876 -2.411; H 3.461 0.109 0.207; H 3.473 1.801 0.726; H 2.839 0.555 1.795; H 2.748 2.040 -2.347; H 1.674 3.419 -2.111; H 2.946 3.069 -0.929; H -0.303 2.884 -2.725; H -0.348 1.189 -3.233; H -1.680 1.873 -2.301"}}, {"species": "Ni(Me-amd)", "name": "(N,N'-dimethylacetamidinato)nickel", "formula": "C4H9N2Ni", "spin": "doublet", "⟨S²⟩_in_ωB97M-V": 0.787, "spins_tried": ["doublet", "quartet"], "starts_relaxed": {"by the learned potential": 30, "by DFT, until clearly higher": 2}, "in_PBE0-D3(BJ)": {"bonds_to_the_centre": [{"ligand": "Me-amd", "count": 1, "binds": "by 2 of its 2 possible donor atoms", "distances_Å": {"Ni–N": [1.956, 1.958]}, "sum_of_those_bonds'_orders": 0.8, "ligand's_intrinsic_charge_e": -0.54}], "angles_degrees": {"N–Ni–N": [69]}, "centre's_charge_e": {"intrinsic": 0.54, "Bader": 0.56}, "centre's_intrinsic_spin_population": 0.9, "dipole_moment_D": 0.05, "highest_filled_level_eV": -4.72, "orbital_gap_eV": 3.21, "zero_point_energy_kJ_per_mol": 341.8, "entropy_at_298_K_J_per_mol_K": 403, "strongest_harmonic_infrared_bands_[cm⁻¹,km/mol]": [[1430, 176], [1583, 486], [2972, 152], [2981, 107], [3022, 58]], "atoms_Å": "Ni 0.000 0.000 0.000; C -0.244 -0.337 -3.233; N -0.443 -0.542 -1.829; C -1.256 -1.459 -1.334; C -2.067 -2.407 -2.161; N -1.294 -1.467 -0.011; C -2.098 -2.393 0.728; H -1.166 -0.066 -3.764; H 0.456 0.486 -3.376; H 0.186 -1.212 -3.739; H -1.847 -3.437 -1.875; H -1.873 -2.288 -3.224; H -3.132 -2.245 -1.979; H -3.165 -2.334 0.471; H -1.786 -3.438 0.590; H -2.014 -2.174 1.792"}}, {"species": "Me-amd", "name": "the neutral radical of the N,N'-dimethylacetamidinato ligand", "formula": "C4H9N2", "smiles": "C[N]C(C)=NC", "spin": "doublet", "⟨S²⟩_in_ωB97M-V": 0.786}], "notes_on_the_results": {"doubts": ["ωB97M-V's reaction energy is 43 kJ/mol below CCSD(T)'s 402 (both electronic), so the main value is unsure.", "The DFT code warned of Ni(Me-amd) in CCSD(T) (large singles), so that method's value is less sure.", "The DFT code warned of Me-amd in CCSD(T) (reference not lowest), so that method's value is less sure."]}, "run_times": ["search over shapes, conformers and spins, with the learned potential OrbMol-v2, 3 runs (15 to 31 atoms): 58 to 614 s each on 4 vCPUs (AMD EPYC).", "PBE0-D3(BJ) relaxations and vibrations, in the DFT code (31 atoms): 2,278 s on 16 vCPUs (AMD EPYC).", "single points in four functionals, with PBE0's charges and bond orders, in the DFT code, 2 runs (31 atoms): 513 to 751 s each on 16 vCPUs (AMD EPYC).", "PBE0-D3(BJ) relaxations and vibrations, in the DFT code (16 atoms): 372 s on 8 vCPUs (AMD EPYC).", "single points in four functionals, with PBE0's charges and bond orders, in the DFT code (16 atoms): 286 s on 8 vCPUs (AMD EPYC).", "PBE0-D3(BJ) relaxations and vibrations, in the DFT code (15 atoms): 69 s on 4 vCPUs (AMD EPYC).", "single points in four functionals, with PBE0's charges and bond orders, in the DFT code (15 atoms): 68 s on 4 vCPUs (AMD EPYC).", "CCSD(T) in a triple-zeta basis, and MP2 in a quadruple-zeta one, in the DFT code (31 atoms): 79 s on one H200.", "CCSD(T) in a triple-zeta basis, and MP2 in a quadruple-zeta one, in the DFT code, in which at least one calculation stopped for want of memory (16 atoms): 443 s on 16 vCPUs (AMD EPYC).", "CCSD(T) in a triple-zeta basis, and MP2 in a quadruple-zeta one, in the DFT code (16 atoms): 1,945 s on 32 vCPUs (AMD EPYC).", "CCSD(T) in a triple-zeta basis, and MP2 in a quadruple-zeta one, in the DFT code, 2 runs (15 atoms): 464 to 522 s each on 16 vCPUs (AMD EPYC).", "PBE0-D3(BJ) single points of the two unrelaxed fragments, in the DFT code (16 atoms): 28 s on 8 vCPUs (AMD EPYC)."]}